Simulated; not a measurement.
{"formula": "LaRh2Ga5", "space_group": "Immm", "property": "orbital make-up of the electronic states", "method": {"name": "r²SCAN, with Löwdin's projections of the states", "program": "our DFT code", "known_error": "In our tests on 61 crystals, our DFT code and VASP agreed within 0.05 eV on a centre and 1 point on a share nine times in ten, but another choice of orbitals often changes a share by 10 to 60% of itself, and typically moves a centre by 0.1 eV, or by 0.3 for an early metal's d and 0.7 for a metal's p."}, "notes": ["Our DFT code projects the states on free atoms' orbitals, made orthogonal by Löwdin's method, and our own script averages over energy, so counts and shares are approximate.", "A shell's centre is the mean energy of the middle 80% of its filled states, over all its element's atoms, and its marks are the means around their 10% and 90% points. Its count includes its share of the bonds, so a formally empty shell has one too.", "Energies are from the Fermi level, and states are counted down to −12 eV, or −17 for La 5d, Ga 4s and Ga 4p. A shell may have gaps between its marks, so its centre is a mean and needn't be a level. Weight in a distant band can pull a mark far out, and the centre too.", "Densities of states are of both spins, and are converged to about 5%, except beside narrow peaks and in dips. Those at the Fermi level are averaged over about 0.1 eV, so beside a steep edge they take in its tail.", "The rest of the states lies in shells that aren't named, such as most elements' outer s, or in no orbital, as between the atoms. Most metals' empty p shells aren't projected on, so their neighbours' counts and shares take in part of that weight.", "The d shell of La is wide enough to take in part of the neighbours' states, so its weight in the filled states and at the Fermi level can be too high.", "The f shell of La is empty in the free atom, so its count is mixed in from other states, and its weight in the filled states and at the Fermi level depends much on the projection."], "values": {"filled_shells": {"La 5d": {"electrons_per_atom": 2.0, "centre_eV": -2.45, "lower_mark_eV": -6.7, "upper_mark_eV": -0.4}, "La 4f": {"electrons_per_atom": 0.2, "centre_eV": -1.47, "lower_mark_eV": -4.6, "upper_mark_eV": -0.2}, "Rh 4d": {"electrons_per_atom": 8.4, "centre_eV": -2.84, "lower_mark_eV": -4.8, "upper_mark_eV": -1.2}, "Ga 4s": {"electrons_per_atom": 1.1, "centre_eV": -6.68, "lower_mark_eV": -9.7, "upper_mark_eV": -2.8}, "Ga 4p": {"electrons_per_atom": 2.0, "centre_eV": -3.51, "lower_mark_eV": -8.0, "upper_mark_eV": -0.6}}, "states_at_the_fermi_level_per_eV_per_atom": 0.39, "mean_states_per_eV_per_atom_in_ranges_from_the_fermi_level": {"−1.5 to 0 eV": 0.51, "−0.3 to 0 eV": 0.42, "0 to 0.3 eV": 0.34, "0 to 1.5 eV": 0.35}, "shares_at_the_fermi_level_percent": {"Ga 4p": 43, "Rh 4d": 29, "La 5d": 14, "Ga 4s": 5, "La 4f": 4, "the rest": 5}, "states_at_the_fermi_level_per_eV_per_atom_of_its_element": {"La 5d": 0.45, "La 4f": 0.11, "Rh 4d": 0.45, "Ga 4s": 0.034, "Ga 4p": 0.27}}, "structure": {"cell": {"a": 4.105, "b": 7.037, "c": 10.081}, "sites": [["La", "2a", 0, 0, 0], ["Rh", "4j", 0.5, 0, 0.2659], ["Ga", "2d", 0.5, 0, 0.5], ["Ga", "8l", 0, 0.1928, 0.3491]], "relaxed_in": "r²SCAN", "starting_structure": "a calculated one from the Alexandria database"}, "ground_state": {"method": "r²SCAN", "program": "our DFT code", "energy_above_hull_meV_per_atom": 44, "magnetic_order": "none"}, "notes_on_the_results": {"notes": ["Within 1.5 eV of the Fermi level the density of states, per eV and atom and averaged over about 0.1 eV, is highest (0.65) at −1.05 eV. Within 1.5 eV of the Fermi level it is lowest (0.31) at +0.60 eV."]}, "run_times": {"this_property": ["Our DFT code, r²SCAN single point with density of states (8 atoms, 10×10×10 k-mesh, 19×19×19 k-mesh for the density of states): 45 s on 16 vCPUs (AMD EPYC)."]}}